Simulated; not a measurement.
{"formula": "KLi2(OH)3", "space_group": "P2_1/m", "property": "electronic permittivity and Born charges", "method": {"name": "HSE06 perturbation theory, with the ions held, on the structure from r²SCAN+rVV10", "program": "dft", "known_error": "In our tests of HSE06 on 19 crystals without moments, the electronic permittivity was typically 2% from the measured one, and at worst 35% too low, but no tested crystal was molecular or hydrogen-bonded."}, "notes": ["The indices and the reflectance, at normal incidence, hold well below the gap and above the vibrations, and the polarisability is by Clausius and Mossotti's relation. A single permittivity is a mean over directions, and the single index and the reflectance follow from the mean electronic permittivity. The principal indices are listed lowest first, and the birefringence is their spread.", "Tensors have x along a and y in the plane of a and b, and a Born tensor is that of the atom at its site's listed position, with a row for each direction of the field. An element's sites are numbered in the structure's order.", "The structure's stability wasn't tested in HSE06.", "The remaining notes are on the crystal's structure and ground state.", "The gap in r²SCAN+rVV10 is typically 20 to 30% too narrow, by our tests."], "caution": "The crystal's structure or ground state is in some doubt; see the notes after the results.", "values": {"electronic_permittivity": 2.35, "refractive_index": 1.53, "principal_refractive_indices": [1.519, 1.536, 1.547], "birefringence": 0.028, "reflectance_below_the_gap": 0.044, "electronic_polarisability_Å3_per_formula_unit": 6.14, "electronic_permittivity_tensor": [[2.39, 0, 0.01], [0, 2.31, 0], [0.01, 0, 2.36]], "born_charges_e": [{"site": "K", "mean": 1.17, "tensor": [[1.13, 0, 0.01], [0, 1.2, 0], [0, 0, 1.17]]}, {"site": "Li", "mean": 0.97, "tensor": [[0.97, 0.02, 0.02], [0.02, 0.99, 0.02], [0.01, 0.02, 0.95]]}, {"site": "O1", "mean": -1.48, "tensor": [[-1.7, 0, -0.02], [0, -1.37, 0], [-0.04, 0, -1.37]]}, {"site": "O2", "mean": -1.46, "tensor": [[-1.5, 0, 0.02], [0, -1.36, 0], [0.1, 0, -1.52]]}, {"site": "O3", "mean": -1.44, "tensor": [[-1.4, 0, -0.15], [0, -1.37, 0], [-0.21, 0, -1.54]]}, {"site": "H1", "mean": 0.38, "tensor": [[0.31, 0, 0.03], [0, 0.34, 0], [0.04, 0, 0.48]]}, {"site": "H2", "mean": 0.46, "tensor": [[0.7, 0, -0.11], [0, 0.3, 0], [-0.12, 0, 0.38]]}, {"site": "H3", "mean": 0.44, "tensor": [[0.53, 0, 0.2], [0, 0.28, 0], [0.22, 0, 0.5]]}]}, "structure": {"cell": {"a": 5.663, "b": 5.034, "c": 5.946, "beta": 102.48}, "sites": [["K", "2e", 0.1579, 0.25, 0.2734], ["Li", "4f", 0.3487, 0.0043, 0.8156], ["O", "2e", 0.0881, 0.25, 0.7967], ["O", "2e", 0.6182, 0.25, 0.9207], ["O", "2e", 0.6763, 0.25, 0.4203], ["H", "2e", 0.6135, 0.25, 0.5586], ["H", "2e", 0.7806, 0.25, 0.8906], ["H", "2e", 0.9687, 0.25, 0.6518]], "relaxed_in": "r²SCAN+rVV10", "starting_structure": "a calculated one from the Materials Project"}, "ground_state": {"method": "r²SCAN+rVV10", "program": "dft", "energy_above_hull_meV_per_atom": 0, "magnetic_order": "none"}, "notes_on_the_results": {"notes": ["The remaining notes are on the crystal's structure and ground state.", "Learned potentials relaxed some other structures of this formula and put them higher, and DFT didn't calculate them, so one may still be lower."]}, "run_times": {"this_property": ["HSE06 single point (18 atoms, 18 k-points): 9 s on 16 vCPUs (AMD EPYC).", "HSE06 DFPT permittivity and Born charges with their ground state (18 atoms, 18 k-points, further k-points of its own for the field's response): 36 s on 16 vCPUs (AMD EPYC).", "Together these used 12 vCPU-minutes."]}}